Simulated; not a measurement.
{"formula": "Sb3SBr7", "space_group": "Cm", "property": "band gap", "method": {"name": "HSE06, without phonons or spin–orbit coupling, but for the values that name the coupling", "program": "dft", "known_error": "In our tests on 31 oxides and halides of Zn, Cd, Ga, In, Ge, Sn or Sb, HSE06's gap was nearly always narrower than the measured one, by 0.55 eV on average."}, "notes": ["HSE06's band edges were sought on its k-mesh, at points where the ground state's bands lie at or near their edges, and where its own levels pointed to a narrower gap. So a place that symmetry doesn't fix is usually taken from those bands, and is only rough.", "The change that spin–orbit coupling makes to the gap is from HSE06 made self-consistent with it.", "Coordinates of k are in the reciprocal axes of the conventional cell."], "values": {"band_gap_eV": 2.51, "gap_type": "indirect", "valence_top_at": "near k = (0.49, 0.42, −0.54)", "conduction_bottom_at": "zone-boundary point k = (1, 0, −0.5)", "least_direct_gap_eV": 2.77, "least_direct_gap_at": "zone-boundary point k = (1, 0, −0.5)", "band_gap_with_spin_orbit_eV": 2.41, "least_direct_gap_with_spin_orbit_eV": 2.67}, "structure": {"cell": {"a": 12.54, "b": 8.013, "c": 9.503, "beta": 131.22}, "sites": [["Sb", "2a", 0, 0, 0], ["Sb", "4b", 0.2572, 0.2432, 0.4759], ["S", "2a", 0.0639, 0, 0.315], ["Br", "2a", 0.4721, 0, 0.6537], ["Br", "2a", 0.5527, 0, 0.3198], ["Br", "2a", 0.9823, 0, 0.6449], ["Br", "4b", 0.2449, 0.2594, 0.1929], ["Br", "4b", 0.313, 0.2605, 0.8652]], "relaxed_in": "r²SCAN+rVV10", "starting_structure": "a calculated one from the Alexandria database"}, "ground_state": {"method": "r²SCAN+rVV10", "program": "dft", "energy_above_hull_meV_per_atom": 34, "band_gap_eV": 2.05, "band_gap_with_spin_orbit_eV": 1.96, "magnetic_order": "none"}, "run_times": {"this_property": ["HSE06 single point with band energies, 2 runs (11 atoms): 23 s (12 k-points, bands at 2 k-points) and 24 s (3×3×3 k-mesh, bands at 8 k-points) on 16 vCPUs.", "HSE06+SOC single point with band energies (11 atoms, 12 k-points, bands at 2 k-points): 3.2 min on 16 vCPUs (Intel Xeon).", "Together these used 63 vCPU-minutes."]}}